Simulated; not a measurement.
{"formula": "K3EuSi3O8(OH)2", "space_group": "Pnma", "property": "relaxed structure and formation energy", "method": {"name": "r²SCAN", "program": "dft", "known_error": "On oxides and halides in our tests, it missed measured formation enthalpies by 0.07 eV per atom and volumes by 1% on average. Its competing phases and elements may have used any of our builds. Put on one zero, their energies agreed within 0.13 meV per atom in nine of ten, but about one magnetic run in fifty ended in another state."}, "notes": ["The hull is built from a list of measured and predicted phases of these elements, in the same method. Most of those were relaxed by a learned potential and then loosely by DFT, which in a few left the potential's cell as it was.", "A label such as K1 counts that element's sites, in the structure's order.", "Our list of phases has no other structure of this formula, so none was compared.", "r²SCAN puts Eu's filled 4f levels too high, which narrows the gap of a compound of divalent Eu or closes it, and its volume can be 5% too small. It also binds trivalent Eu too weakly, by about 0.6 eV for each Eu atom beyond its usual error, in our test against measurement.", "Beside the open 4f shell of trivalent Ce, Eu or Yb, the gap in r²SCAN usually opens at the 4f levels, and was 4 to 8 times too narrow in our tests on five oxides.", "r²SCAN can choose the wrong magnetic order, or give one to a crystal that really has none."], "caution": "Some of these results are doubtful; see the notes after them.", "structure": {"cell": {"a": 13.239, "b": 13.585, "c": 5.931}, "sites": [["K", "4c", 0.126, 0.25, 0.0719], ["K", "8d", 0.1367, 0.0183, 0.4166], ["Eu", "4c", 0.4574, 0.25, 0.9203], ["H", "8d", 0.0733, 0.4381, 0.8906], ["Si", "4c", 0.2486, 0.25, 0.5742], ["Si", "8d", 0.0982, 0.6007, 0.9156], ["O", "4c", 0.1283, 0.25, 0.5583], ["O", "4c", 0.2926, 0.25, 0.8253], ["O", "8d", 0.0317, 0.6274, 0.1356], ["O", "8d", 0.0411, 0.6246, 0.6835], ["O", "8d", 0.1325, 0.0178, 0.9187], ["O", "8d", 0.2102, 0.6535, 0.9295]], "relaxed_in": "r²SCAN", "before_relaxation": {"source": "a measured one from the Crystallography Open Database", "space_group": "Pnma", "cell": {"a": 13.246, "b": 13.61, "c": 5.944}, "sites": [["K", "4c", 0.1277, 0.25, 0.079], ["K", "8d", 0.1378, 0.0144, 0.421], ["Eu", "4c", 0.4585, 0.25, 0.9195], ["H", "8d", 0.11, 0.51, 0.78], ["Si", "4c", 0.2493, 0.25, 0.563], ["Si", "8d", 0.0977, 0.6034, 0.916], ["O", "4c", 0.1313, 0.25, 0.583], ["O", "4c", 0.2934, 0.25, 0.82], ["O", "8d", 0.0297, 0.6387, 0.114], ["O", "8d", 0.0466, 0.6302, 0.691], ["O", "8d", 0.1332, 0.0134, 0.922], ["O", "8d", 0.2089, 0.6547, 0.926]]}}, "values": {"formation_energy_eV_per_atom": -2.583, "energy_above_hull_meV_per_atom": 0, "cohesive_energy_eV_per_atom": 5.31, "band_gap_eV": 0.79, "gap_is_direct": false, "least_direct_gap_eV": 0.81, "density_g_per_cm3": 3.21, "volume_Å3_per_atom": 14.04, "magnetic_order": "ferromagnetic", "kind_of_order_is_decided_in_this_method": false, "net_moment_μB_per_formula_unit": 6.0, "dimensions_of_bonding": 3, "is_polar": false, "nearest_neighbours_Å": {"H–O": 1.0, "Si–O": 1.6, "Eu–O": 2.25, "K–O": 2.65}, "neighbours": {"K1": "11 O at 2.65 to 3.30 Å", "K2": "8 O at 2.74 to 3.26 Å [3 more O at 3.77 to 3.84 Å]", "Eu": "6 O at 2.25 to 2.38 Å [EuO₆ octahedron, angles 83 to 100°]", "H": "1 O at 1.00 Å, facing 1 O at 1.66 Å (O–H···O 174°)", "Si1 and Si2": "4 O at 1.60 to 1.67 Å [SiO₄ tetrahedron, angles 100 to 115°]", "O1": "1 Si at 1.60 Å, 1 Eu at 2.27 Å and 4 K (1 at 2.88, 1 at 3.05 and 2 at 3.26 Å)", "O2": "1 Si at 1.60 Å, 1 Eu at 2.25 Å and 1 K at 2.65 Å", "O3": "1 Si at 1.62 Å, 1 Eu at 2.38 Å and 2 K at 2.94 Å", "O4": "1 Si at 1.60 Å, 1 Eu at 2.31 Å and 3 K (1 at 2.81, 1 at 2.82 and 1 at 3.15 Å)", "O5": "1 H at 1.00 Å, 1 Si at 1.67 Å and 4 K at 2.95 to 3.28 Å", "O6": "2 Si at 1.65 and 1.66 Å (132° apart) and 2 K at 2.74 and 3.30 Å"}, "shortest_distances_of_other_pairs_Å": {"Si–Si": 3.02, "K–Si": 3.37, "Eu–Si": 3.44, "K–Eu": 3.67, "K–K": 3.76}, "lowest_mixture_of_other_formulas": [{"formula": "KHSiO3", "space_group": "Cmce", "share_of_atoms": 0.598, "formation_energy_eV_per_atom": -2.34, "structure_is_from": "the Materials Project"}, {"formula": "K3EuSi2O7", "space_group": "P6_3/mmc", "share_of_atoms": 0.247, "formation_energy_eV_per_atom": -2.781, "structure_is_by_analogy": true}, {"formula": "Eu5Si3O13", "space_group": "P6_3/m", "share_of_atoms": 0.141, "formation_energy_eV_per_atom": -3.287, "structure_is_from": "the Materials Project"}, {"formula": "KOH·2H2O", "space_group": "Fdd2", "share_of_atoms": 0.01, "formation_energy_eV_per_atom": -1.222, "structure_is_from": "the Materials Project"}, {"formula": "O2", "space_group": "C2/m", "share_of_atoms": 0.003, "formation_energy_eV_per_atom": -0.028, "structure_is_from": "the Materials Project"}], "energy_above_that_mixture_meV_per_atom": -19}, "measured": ["The calculation began from the structure of COD 4112880 (doi:10.1021/ja047905n).", "Measured: volume 14.10 Å³/atom (293 K, diffraction)."], "notes_on_the_results": {"notes": ["DFT reaches this structure both by itself and after a learned potential has taken the relaxation's first steps. No distortion of lower symmetry was looked for, except any that an order of spins or orbitals brings, so the crystal may be unstable against one.", "The lowest orders that were compared lie within 1 meV per magnetic atom of each other, so in this method the crystal would order only below about 10 K, if at all, unless other pairs of spins couple more strongly.", "Through its 6 O, Eu shares corners with 6 Si. Through its 4 O, Si1 shares corners with 2 Eu and 2 Si (Si–O–Si 132°). Through its 4 O, Si2 shares corners with 2 Eu and 1 Si (Si–O–Si 132°). That count leaves out K.", "The formation energy is relative to bcc K, distorted bcc Eu (antiferromagnetic in r²SCAN), H₂ molecules, diamond Si and O₂ molecules.", "The relaxed crystal is itself among the listed phases, one from the Materials Project, and the Materials Project or the COD lists a sample in its space group.", "Its Eu has a moment of about 6 μB, which marks it as trivalent, or nearly so. The real trivalent ion has no moment in its ground state, since its orbital moment, which is left out here, cancels its spin. r²SCAN also puts its one empty majority-spin 4f level at or just above the Fermi level, which closes any real gap or makes it far too narrow.", "The magnetic order is undecided, since the lowest states are too close to rank with confidence.", "The band gap is indirect, from Γ to the zone-boundary point k = (0, 0, 0.5). Both edges of the gap belong to the majority spin. The least direct gap within one spin lies at the zone-boundary point k = (0, 0, 0.5). Here k is in the reciprocal axes of the conventional cell."]}, "run_times": {"relaxation_and_ground_state": ["The learned potential PET-OMat, first guess at the structure, which DFT may not use (76 atoms): 18 s on 4 vCPUs (AMD EPYC).", "r²SCAN single point, 23 runs (spin-polarised): from 32 s (76 atoms, 16 k-points, light settings) to 3.5 min (76 atoms, 40 k-points) on 16 vCPUs (Intel Xeon), summing to 30 min.", "r²SCAN relaxation, 2 runs (76 atoms, spin-polarised): 2.5 min (8 k-points, 12 steps) and 2.8 min (24 k-points, 7 steps) on 16 vCPUs (Intel Xeon).", "r²SCAN single point with band energies, 2 runs (76 atoms, 40 k-points, spin-polarised): 1.7 min (bands at 8 k-points) and 2.8 min (bands at 59 k-points) on 16 vCPUs (Intel Xeon).", "Together these used 11 vCPU-hours."]}}